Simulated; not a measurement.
{"formula": "Li2EuSiSe4", "space_group": "I-42m", "property": "band gap", "method": {"name": "HSE06, without phonons or spin–orbit coupling", "program": "our DFT code", "known_error": "In our tests on three rock-salt chalcogenides of divalent europium, HSE06's gap was 1 to 1.5 eV narrower than the measured one, and we have no test on its other compounds."}, "notes": ["Whether the gap is direct is judged in the zone of the magnetic cell, which is twice as large as the crystal's primitive cell and folds its bands.", "With divalent europium this gap depends on the code: VASP's is usually about 0.3 eV narrower than our DFT code's.", "HSE06 with spin–orbit coupling isn't set up here for magnets.", "The remaining notes are on the crystal's structure and ground state.", "r²SCAN can make the volume of a compound of divalent Eu 5% too small.", "r²SCAN puts europium's filled 4f states too high, so the real gap may be much wider than r²SCAN's.", "r²SCAN can choose the wrong magnetic order, or give one to a crystal that really has none."], "structure": {"cell": {"a": 6.841, "c": 7.947}, "sites": [["Li", "4d", 0, 0.5, 0.25], ["Eu", "2a", 0, 0, 0], ["Si", "2b", 0, 0, 0.5], ["Se", "8i", 0.1938, 0.1938, 0.3376]], "relaxed_in": "r²SCAN", "starting_structure": "a calculated one, made by putting other elements into a structure from the Materials Project or the Crystallography Open Database and relaxing it with the learned potential PET-OMat"}, "values": {"band_gap_eV": 2.49, "gap_type": "indirect, but nearly direct", "least_direct_gap_eV": 2.52, "band_gap_with_spin_orbit_eV": null}, "ground_state": {"method": "r²SCAN", "program": "our DFT code", "energy_above_hull_meV_per_atom": 4, "band_gap_eV": 0.7, "magnetic_order": "antiferromagnetic"}, "run_times": {"this_property": ["Our DFT code, HSE06 single point with band energies (16 atoms, 3×3×3 k-mesh, bands at 5 k-points, spin-polarised): 40 s on 16 vCPUs (AMD EPYC)."]}}